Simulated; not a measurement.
{"formula": "C7H3O2N2Cl", "space_group": "P-1", "property": "orbital make-up of the electronic states", "method": {"name": "r²SCAN+rVV10, with Löwdin's projections of the states", "program": "our DFT code", "known_error": "In our tests on 61 crystals, our DFT code and VASP agreed within 0.05 eV on a centre and 1 point on a share nine times in ten, but another choice of orbitals often changes a share by 10 to 60% of itself, and typically moves a centre by 0.1 eV, or by 0.3 for an early metal's d and 0.7 for a metal's p."}, "notes": ["Our DFT code projects the states on free atoms' orbitals, made orthogonal by Löwdin's method, and our own script averages over energy, so counts and shares are approximate.", "A shell's centre is the mean energy of the middle 80% of its filled states, over all its element's atoms, and its marks are the means around their 10% and 90% points. Its count includes its share of the bonds, so a formally empty shell has one too.", "What a shell has below the lowest energy that is counted, as in the 2s bands of N, O and F, is left out, so its count can be short.", "Energies are from the valence-band top, and states are counted down to −12 eV. A shell may have gaps between its marks, so its centre is a mean and needn't be a level. Weight in a distant band can pull a mark far out, and the centre too.", "The shares of the highest filled and the lowest empty state are means over any states that are degenerate with them. Those within 0.3 eV can differ, since a flatter band nearby can outweigh that state.", "The rest of the states lies in shells that aren't named, such as most elements' outer s, or in no orbital, as between the atoms.", "The remaining notes are on the crystal's structure and ground state.", "In a crystal of molecules, the gap in r²SCAN+rVV10 was typically 35 to 45% narrower than by G₀W₀ in our tests."], "caution": "The crystal's structure or ground state is in some doubt; see the notes after the results.", "structure": {"cell": {"a": 7.014, "b": 7.664, "c": 7.437, "alpha": 110.58, "beta": 91.28, "gamma": 105.16}, "sites": [["C", "2i", 0.0556, 0.1775, 0.2895], ["C", "2i", 0.1009, 0.8764, 0.2851], ["C", "2i", 0.095, 0.218, 0.7971], ["C", "2i", 0.1384, 0.9143, 0.7987], ["C", "2i", 0.1779, 0.0756, 0.3313], ["C", "2i", 0.2147, 0.1135, 0.8396], ["C", "2i", 0.4147, 0.2109, 0.9286], ["H", "2i", 0.1952, 0.7943, 0.3112], ["H", "2i", 0.155, 0.3728, 0.8308], ["H", "2i", 0.2272, 0.8309, 0.8328], ["O", "2i", 0.0944, 0.4494, 0.2143], ["O", "2i", 0.2065, 0.4887, 0.5044], ["N", "2i", 0.1259, 0.3878, 0.3394], ["N", "2i", 0.4235, 0.7098, 0.9969], ["Cl", "2i", 0.423, 0.1888, 0.4253]], "relaxed_in": "r²SCAN+rVV10", "starting_structure": "a measured one from the Crystallography Open Database"}, "values": {"filled_shells": {"C 2p": {"electrons_per_atom": 2.6, "centre_eV": -4.56, "lower_mark_eV": -9.3, "upper_mark_eV": -0.9}, "H 1s": {"electrons_per_atom": 0.7, "centre_eV": -5.38, "lower_mark_eV": -9.3, "upper_mark_eV": -3.4}, "O 2p": {"electrons_per_atom": 4.3, "centre_eV": -3.37, "lower_mark_eV": -8.1, "upper_mark_eV": -1.0}, "N 2p": {"electrons_per_atom": 2.6, "centre_eV": -4.17, "lower_mark_eV": -8.1, "upper_mark_eV": -1.7}, "Cl 3p": {"electrons_per_atom": 5.0, "centre_eV": -2.75, "lower_mark_eV": -6.3, "upper_mark_eV": -0.8}}, "shares_within_0.3_eV_of_the_valence_band_top_percent": {"C 2p": 59, "Cl 3p": 27, "N 2p": 11, "O 2p": 2, "the rest": 1}, "shares_within_0.3_eV_of_the_conduction_band_bottom_percent": {"O 2p": 46, "N 2p": 30, "C 2p": 20, "Cl 3p": 1, "the rest": 3}, "shares_of_the_highest_filled_state_percent": {"C 2p": 59, "Cl 3p": 30, "N 2p": 8, "O 2p": 1, "the rest": 1}, "shares_of_the_lowest_empty_state_percent": {"O 2p": 45, "N 2p": 29, "C 2p": 23, "Cl 3p": 1, "the rest": 2}}, "ground_state": {"method": "r²SCAN+rVV10", "program": "our DFT code", "energy_above_hull_meV_per_atom": 528, "magnetic_order": "none"}, "notes_on_the_results": {"notes": ["The remaining notes are on the crystal's structure and ground state.", "The crystal's relaxation moved far from the starting structure.", "Its volume ends 7% smaller than in the measured structure from which it began. The calculation leaves out thermal and zero-point expansion."]}, "run_times": {"this_property": ["Our DFT code, r²SCAN+rVV10 single point with density of states (30 atoms, 4×4×4 k-mesh, 576-point k-mesh for the density of states): 80 s on 16 vCPUs (AMD EPYC)."]}}